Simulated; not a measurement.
{"formula": "Cu3VS4", "space_group": "P-43m", "property": "an insulator's quasiparticle gap, as photoemission measures it", "method": {"name": "G₀W₀, starting from the crystal as relaxed in r²SCAN", "program": "dft", "settings": {"start": "r²SCAN"}, "as_run": ["G₀W₀ from r²SCAN, by the DFT code, on the structure that r²SCAN relaxed in the DFT code, with the screening's full dependence on frequency and without spin–orbit coupling or phonons."], "by_quantity": ["band gap, least direct gap: G₀W₀ from r²SCAN"], "in_general": "One step of many-body perturbation theory corrects a starting functional's band edges for screened exchange and correlation. Excitons, phonons and spin–orbit coupling, which usually lower absorption edges, are left out. Started from r²SCAN it averaged 0.1 eV above 24 simple solids' measured gaps, and started from HSE06 0.3, scattering by 0.2. Those tests extrapolated the basis, where this calculation takes the DFT code's correction for it, and their errors needn't hold where compact d or f levels form a band edge. The DFT code calculates the quasiparticle levels. Our own scripts extrapolate them in k-points, apply the DFT code's correction for the incomplete basis, interpolate the corrections onto the crystal's denser bands, and for heavy atoms may estimate spin–orbit coupling from its effect in r²SCAN."}, "notes": ["G₀W₀ from r²SCAN, by the DFT code, on the structure that r²SCAN relaxed in the DFT code, with the screening's full dependence on frequency and without spin–orbit coupling or phonons."], "caution": "Some of these results are doubtful; see the notes after them.", "values": {"band_gap_by_G₀W₀_from_r²SCAN_in_eV": 1.98, "least_direct_gap_by_G₀W₀_from_r²SCAN_in_eV": 2.25, "excess_of_the_least_direct_gap_over_the_band_gap_by_G₀W₀_from_r²SCAN_in_eV": 0.27}, "structure": {"cell": {"a": 5.377}, "sites": [["Cu", "3c", 0, 0.5, 0.5], ["V", "1b", 0.5, 0.5, 0.5], ["S", "4e", 0.2634, 0.2634, 0.2634]], "relaxed_in": "r²SCAN", "starting_structure": "a measured one from the Crystallography Open Database"}, "notes_on_the_results": {"notes": ["Band gap by G₀W₀: 1.98 eV, indirect, from R to X. The least direct gap is 2.25 eV, at a point near k = (0.5, 0.5, 0.2). Here k is in the reciprocal axes of the conventional cell.", "In r²SCAN, G₀W₀'s two edge states lie 1.19 eV apart. The quasiparticles' weights Z are 0.70 at the top and 0.69 at the bottom.", "Convergence: 54 k-points, with the screening and the empty bands cut off at 100 eV, give an unconverged 2.08 eV between the final edge states. Extrapolating the mesh, from 32 and 54 points, changes that by −0.01 eV. The DFT code's own correction for the incomplete basis, taken from two further runs on that finer mesh, one without it and one with it and with the program's own choice of bands and screening cutoff, changes those states' separation by −0.09 eV. An edge lies between the mesh's points, where the correction is interpolated. The numerical error is about ±0.25 eV, mostly from the basis. That error's share from the basis isn't measured for this crystal, but is taken as 40% of the correction, and at least 0.25 eV.", "The compact d levels of Cu and V converge very slowly with the basis in GW, so where they form a band edge, the gap rests on the DFT code's correction for that basis, and may be off by a few tenths of an eV. But its accuracy isn't established for V, where the error may be larger. Spin–orbit coupling narrows r²SCAN's gap by 0.03 eV."], "on_the_method": {"caveats": ["The compact d levels of Cu and V converge very slowly with the basis in GW, so where they form a band edge, the gap rests on the DFT code's correction for that basis, and may be off by a few tenths of an eV. But its accuracy isn't established for V, where the error may be larger.", "An edge lies between the mesh's points, where the correction is interpolated. The numerical error is about ±0.25 eV, mostly from the basis. That error's share from the basis isn't measured for this crystal, but is taken as 40% of the correction, and at least 0.25 eV."], "uncertainty_of_the_calculation": {"band gap": "0.25 eV"}}}, "run_times": {"this_calculation": ["G₀W₀@r²SCAN quasiparticle energies with their ground state, 2 runs (8 atoms, 400 bands, 100 eV screening cutoff): 59 s (32 k-points) and 2.0 min (54 k-points) on 4 vCPUs (AMD EPYC).", "G₀W₀@r²SCAN quasiparticle energies without the basis correction, with their ground state (8 atoms, 54 k-points, 400 bands, 100 eV screening cutoff): 27 s on 4 vCPUs (Intel Xeon).", "G₀W₀@r²SCAN quasiparticle energies with the basis correction, with their ground state (8 atoms, 54 k-points, 264 bands, 100 eV screening cutoff): 29 s on 4 vCPUs (Intel Xeon).", "r²SCAN single point with band energies, 2 runs (8 atoms, 54 k-points): 5 s (bands at 8 k-points) and 6 s (bands at 1 k-point) on 4 vCPUs.", "r²SCAN+SOC single point with band energies (8 atoms, 54 k-points, with a search for the band edges over many further k-points): 26 s on 16 vCPUs (AMD EPYC).", "Together these used 23 vCPU-minutes."]}}